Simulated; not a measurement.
{"formula": "TbN", "space_group": "Fm-3m", "property": "relaxed structure and ground state", "method": {"name": "revPBE+D3", "program": "our DFT code", "in_general": "The crystal is relaxed with density functional theory in our DFT code, a plane-wave PAW code, using revPBE+D3, with spin. That is revPBE, a GGA functional, with the D3(BJ) correction for dispersion forces. DFT starts from a learned potential's guess (PET-MAD or PET-OMat) where that lies near the starting structure, and from the starting structure too where the guess goes far. A few collinear magnetic orders are tried wherever a moment survives, and the relaxation keeps the starting symmetry unless such an order lowers it. All this is at 0 K, for perfectly ordered crystals, without zero-point energy, spin–orbit coupling or a Hubbard U.", "caveats": ["Holding 4f in the core can leave false steps in formation energy against La and Lu, which keep it in the valence. We haven't measured them in revPBE+D3. A frozen 4f shell overstates the lanthanides' contraction. In our r²SCAN tests against measured cells, insulators' volumes were typically 2% too large with Pr or Nd and 1 to 2% too small with Dy to Tm, against 0.5% too large with Y, La or Lu.", "Our PAW files hold the 4f electrons of Tb in the core, as those of a trivalent ion, so its 4f moments and levels are left out unless a method treats that shell by name."]}, "notes": ["Tb is calculated as trivalent, with its 4f electrons held in the core, so their moment and levels are left out. Its PAW file is pslibrary's, regenerated by Quantum ESPRESSO 7.5's atomic code with an added f projector that was set by agreement with VASP.", "Holding 4f in the core can leave false steps in formation energy against La and Lu, which keep it in the valence. We haven't measured them in revPBE+D3. A frozen 4f shell overstates the lanthanides' contraction. In our r²SCAN tests against measured cells, insulators' volumes were typically 2% too large with Pr or Nd and 1 to 2% too small with Dy to Tm, against 0.5% too large with Y, La or Lu."], "structure": {"cell": {"a": 4.904}, "sites": [["Tb", "4a", 0, 0, 0], ["N", "4b", 0.5, 0.5, 0.5]], "relaxed_in": "revPBE+D3", "starting_structure": "a measured one from the Crystallography Open Database", "before_relaxation": {"space_group": "Fm-3m", "cell": {"a": 4.933}, "sites": [["Tb", "4a", 0, 0, 0], ["N", "4b", 0.5, 0.5, 0.5]]}}, "values": {"volume_Å3_per_atom": 14.74, "density_g_per_cm3": 9.74, "formation_energy_eV_per_atom": -1.762, "band_gap_eV": 0.0, "magnetic_order_without_4f_moments": "none"}, "measured": ["Measured at an unlisted temperature: a = 4.933 Å (Wyckoff, Crystal Structures, volume 1, 1963; COD 9008735). The relaxed volume is 1.8% smaller."], "notes_on_the_results": {"notes": ["Relaxed TbN: space group Fm-3m, 2 atoms in the primitive cell, 14.74 Å³ per atom, 9.74 g/cm³", "Neighbours: Tb has 6 N at 2.45 Å and 12 Tb at 3.47 Å [TbN₆ octahedron]. N has 6 Tb at 2.45 Å.", "Formation energy: −1.762 eV per atom, from hcp Tb (space group P6_3/mmc) and N₂ molecules.", "Magnetism: no moments. No lower state came from starting with parallel spins. Tb's 4f moment is left out, since its 4f electrons are held in the core.", "Band gap (revPBE+D3): none, or under 0.05 eV, as the valence and conduction bands touch or nearly do. The density of states at the Fermi level, averaged over about 0.1 eV, is under 0.02 per eV per atom."]}, "run_times": {"this_calculation": ["Our DFT code, revPBE+D3 single point, 4 runs (2 atoms): from 2 s (7×7×7 k-mesh, spin-polarised) to 4 s (12×12×12 k-mesh, spin-polarised, light settings) on 4 vCPUs, summing to 11 s.", "Our DFT code, revPBE+D3 relaxation, 2 runs (2 atoms, 4 steps): 8 s (19×19×19 k-mesh) and 10 s (15×15×15 k-mesh) on 4 vCPUs.", "Our DFT code, revPBE+D3 single point with band energies, 3 runs (2 atoms, 11×11×11 k-mesh): from 1 s (bands at 11 k-points) to 4 s (bands at 232 k-points) on 4 vCPUs, summing to 8 s.", "s-dftd3, D3 dispersion energies at several volumes (2 atoms): 1 s on 4 vCPUs (Intel Xeon).", "Together these used 2.5 vCPU-minutes."]}}